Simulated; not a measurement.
{"material": "amorphous Hf₀.₇B₀.₃O₁.₅₉N₀.₁₈ on 4H-SiC", "family": "amorphous insulators on GaN and silicon carbide", "design": {"channel": "4H-SiC", "host": "Hf", "guest": "B", "share": 0.3, "nitrogen": 0.1}, "what": "one cell of amorphous Hf₀.₇B₀.₃O₁.₅₉N₀.₁₈", "formula": "Hf28B12N8O62", "method": "Quenched from the melt with the learned potential PET-MAD, which also gave the vibrations, and relaxed with its cell in r²SCAN (our DFT code). The gap with vibrations is from one snapshot, so its difference from the gap at rest is noisy. A gap is at Γ. It passes over one filled level for every 20 anions, and up to as many empty ones that are spread over fewer than ten atoms. The optical permittivity is from r²SCAN in VASP.", "check_against_measurements": {"summary": "Barriers for holes were compared with 18 photoemission values from three groups, mostly of simple oxides on GaN. A change of insulator within one group's values was 0.63 eV off, against 1.03 eV for predicting no change, but among the metal oxides alone it was hardly better than predicting no change. Barriers for electrons failed the same check (1.6 eV off, no better than no change), and oxynitrides, the interface's own dipole and the other properties are unchecked.", "properties": {"barrier for holes": {"bar": "missed, with an error in a change of 0.63 eV, where 0.5 was allowed and predicting no change gives 1.03", "least_change_taken_as_resolved": "0.65 eV"}}, "failed": {"barrier for electrons": "an error in a change of 1.63 eV, against a bar of 0.50 and 1.60 for predicting no change"}}, "known_limit": "Against 12 measured cases on GaN and SiC, ten of this method's conduction edges were within about 0.8 eV, as often high as low. MgO's was about 3 eV too low, and that of an oxide of Al and Ti 1.5 eV too high. So a change in the barrier for electrons between insulators was no better than predicting none.", "caveats": ["By our own rule, a cell is partly crystallised if its cations' strongest Bragg peak is over half a perfect crystal's. Glassy ones have 0.15 to 0.4 of it, and some lie between.", "The hybrid's gaps of these glasses can miss those of real films by about 2 eV either way. Silica's is 9.9 eV against a measured 8.9 (Afanas'ev and Stesmans, 2000), and MgO's barriers on GaN are 2.3 eV for holes and 0.1 for electrons, against a measured 1.2 and 2.8 (Supardan and colleagues, 2019)."], "quench_ps": 13.8, "partly_crystallised": false, "density_g_cm3": 7.455, "optical_permittivity_zz": 3.867, "gap_ev": {"r2scan": 3.942, "hse06": 4.941, "dielectric_dependent_pbe0": 5.769, "dielectric_dependent_pbe0_with_vibrations": 5.77}, "cations": {"B": {"anions_around": 3.0, "median_bond_angstrom": 1.395}, "Hf": {"anions_around": 6.321, "median_bond_angstrom": 2.12}}, "largest_force_left_ev_angstrom": 0.053, "structure_from_learned_potential": {"lattice_angstrom": [[11.179, 0.0, 0.0], [0.0, 11.179, 0.0], [0.0, 0.0, 11.179]], "sites_fractional": [["B", 0.5338, 0.5873, 0.4664], ["O", 0.8281, 0.0765, 0.7687], ["O", 0.5845, 0.9658, 0.3371], ["B", 0.5196, 0.3781, 0.597], ["O", 0.3747, 0.9546, 0.7575], ["O", 0.872, 0.6829, 0.5498], ["O", 0.6031, 0.0604, 0.7661], ["Hf", 0.7149, 0.7375, 0.6461], ["O", 0.258, 0.7574, 0.6609], ["O", 0.9018, 0.9003, 0.8982], ["O", 0.6083, 0.6801, 0.4942], ["O", 0.1471, 0.3086, 0.1157], ["O", 0.6569, 0.7537, 0.2449], ["O", 0.6984, 0.0796, 0.0356], ["Hf", 0.1882, 0.0835, 0.4606], ["B", 0.7087, 0.6425, 0.2414], ["Hf", 0.1535, 0.3714, 0.2815], ["O", 0.4124, 0.8495, 0.5017], ["B", 0.9904, 0.8493, 0.3459], ["Hf", 0.2856, 0.4545, 0.5176], ["O", 0.4705, 0.608, 0.3602], ["B", 0.9364, 0.8573, 0.7855], ["Hf", 0.0636, 0.8673, 0.0039], ["O", 0.8692, 0.4595, 0.4519], ["Hf", 0.2041, 0.917, 0.7502], ["O", 0.5112, 0.3785, 0.141], ["O", 0.487, 0.5851, 0.0836], ["O", 0.7228, 0.2667, 0.8789], ["O", 0.3828, 0.7873, 0.2395], ["Hf", 0.0238, 0.5702, 0.4494], ["Hf", 0.5142, 0.4057, 0.3251], ["O", 0.222, 0.6123, 0.4548], ["O", 0.6758, 0.8148, 0.8233], ["O", 0.668, 0.5318, 0.2764], ["Hf", 0.9429, 0.2978, 0.5051], ["Hf", 0.9203, 0.6058, 0.9206], ["N", 0.8998, 0.7338, 0.7571], ["Hf", 0.1661, 0.4459, 0.992], ["O", 0.133, 0.1825, 0.3188], ["N", 0.5046, 0.4723, 0.5108], ["O", 0.9526, 0.1799, 0.0834], ["Hf", 0.722, 0.9876, 0.8808], ["B", 0.4492, 0.1956, 0.5056], ["O", 0.9988, 0.9311, 0.7101], ["O", 0.5586, 0.4295, 0.9508], ["B", 0.9476, 0.6835, 0.6475], ["Hf", 0.623, 0.2581, 0.0258], ["Hf", 0.6589, 0.9502, 0.1667], ["Hf", 0.3249, 0.655, 0.1094], ["O", 0.6959, 0.8443, 0.0226], ["Hf", 0.9989, 0.1249, 0.7285], ["N", 0.3003, 0.092, 0.0861], ["O", 0.4884, 0.2278, 0.3844], ["Hf", 0.1361, 0.1493, 0.0194], ["Hf", 0.4887, 0.9795, 0.6278], ["B", 0.2288, 0.2402, 0.8022], ["O", 0.2259, 0.5197, 0.1577], ["Hf", 0.2706, 0.9426, 0.181], ["O", 0.6369, 0.8864, 0.5977], ["N", 0.6137, 0.3521, 0.676], ["O", 0.0154, 0.4965, 0.2808], ["O", 0.0548, 0.6277, 0.6334], ["O", 0.3609, 0.1038, 0.5162], ["O", 0.9949, 0.9676, 0.3721], ["O", 0.7765, 0.0646, 0.2567], ["O", 0.8899, 0.2725, 0.6758], ["N", 0.1092, 0.3985, 0.4826], ["O", 0.0612, 0.7627, 0.4009], ["O", 0.4875, 0.9911, 0.1194], ["O", 0.5648, 0.1345, 0.553], ["O", 0.2389, 0.943, 0.357], ["O", 0.0404, 0.1472, 0.5498], ["Hf", 0.2357, 0.7955, 0.4842], ["O", 0.0159, 0.2264, 0.8758], ["O", 0.6303, 0.6062, 0.7181], ["Hf", 0.7093, 0.1936, 0.6803], ["Hf", 0.8897, 0.3141, 0.967], ["O", 0.9212, 0.2697, 0.3191], ["O", 0.1761, 0.9436, 0.5733], ["O", 0.7349, 0.6442, 0.9444], ["O", 0.3242, 0.3912, 0.3421], ["O", 0.1981, 0.1675, 0.718], ["O", 0.913, 0.8111, 0.256], ["O", 0.8272, 0.6258, 0.2034], ["O", 0.9787, 0.4556, 0.0317], ["O", 0.0745, 0.534, 0.8522], ["O", 0.8389, 0.4586, 0.8474], ["O", 0.2295, 0.8063, 0.0686], ["B", 0.6996, 0.7582, 0.9323], ["Hf", 0.2062, 0.624, 0.7721], ["O", 0.7689, 0.3443, 0.1075], ["N", 0.0878, 0.9937, 0.1364], ["O", 0.4818, 0.1656, 0.9928], ["N", 0.2421, 0.3017, 0.901], ["Hf", 0.9666, 0.1019, 0.2457], ["O", 0.6798, 0.3147, 0.3248], ["Hf", 0.8307, 0.4246, 0.2671], ["B", 0.9103, 0.7187, 0.1722], ["Hf", 0.6628, 0.1438, 0.3844], ["B", 0.4229, 0.0855, 0.062], ["N", 0.9692, 0.7169, 0.063], ["O", 0.1366, 0.7836, 0.8545], ["O", 0.419, 0.2983, 0.5806], ["O", 0.2811, 0.5897, 0.9414], ["B", 0.5153, 0.4719, 0.0588], ["O", 0.2909, 0.4981, 0.686], ["O", 0.1263, 0.0156, 0.8887], ["Hf", 0.6663, 0.4653, 0.809], ["Hf", 0.5148, 0.7946, 0.3647], ["O", 0.783, 0.1738, 0.5082]]}, "structure_after_r2scan": {"lattice_angstrom": [[11.048, -0.031, -0.271], [-0.031, 10.997, -0.1], [-0.271, -0.1, 11.432]], "sites_fractional": [["B", 0.5387, 0.5834, 0.4607], ["O", 0.8344, 0.0903, 0.7824], ["O", 0.5811, 0.9665, 0.3315], ["B", 0.524, 0.378, 0.5926], ["O", 0.3788, 0.9587, 0.7546], ["O", 0.8702, 0.6817, 0.5495], ["O", 0.6082, 0.0617, 0.7608], ["Hf", 0.7145, 0.7371, 0.6452], ["O", 0.2627, 0.7543, 0.6678], ["O", 0.9045, 0.9017, 0.8947], ["O", 0.6162, 0.6774, 0.4894], ["O", 0.1387, 0.3128, 0.1182], ["O", 0.6569, 0.7565, 0.2437], ["O", 0.6951, 0.0784, 0.0367], ["Hf", 0.1756, 0.0737, 0.4578], ["B", 0.7094, 0.6441, 0.2365], ["Hf", 0.1458, 0.3678, 0.2838], ["O", 0.4158, 0.8431, 0.503], ["B", 0.9932, 0.8491, 0.3446], ["Hf", 0.2861, 0.4473, 0.5224], ["O", 0.4723, 0.6027, 0.3554], ["B", 0.9383, 0.8597, 0.784], ["Hf", 0.0695, 0.8661, 0.0016], ["O", 0.8675, 0.4566, 0.4494], ["Hf", 0.2068, 0.9169, 0.752], ["O", 0.5062, 0.3807, 0.1373], ["O", 0.4945, 0.5917, 0.086], ["O", 0.7132, 0.267, 0.8827], ["O", 0.3867, 0.7878, 0.2428], ["Hf", 0.0212, 0.5689, 0.4522], ["Hf", 0.5052, 0.4021, 0.3203], ["O", 0.2226, 0.6082, 0.4614], ["O", 0.6756, 0.8194, 0.8189], ["O", 0.6705, 0.5338, 0.2755], ["Hf", 0.9413, 0.2937, 0.5048], ["Hf", 0.9205, 0.6046, 0.916], ["N", 0.9015, 0.7348, 0.7529], ["Hf", 0.1649, 0.4478, 0.996], ["O", 0.1294, 0.1785, 0.3177], ["N", 0.51, 0.4685, 0.5047], ["O", 0.9479, 0.1744, 0.0792], ["Hf", 0.7264, 0.9938, 0.882], ["B", 0.4461, 0.1923, 0.5024], ["O", 0.9991, 0.9373, 0.7137], ["O", 0.5547, 0.4327, 0.9526], ["B", 0.948, 0.682, 0.647], ["Hf", 0.6162, 0.2581, 0.0242], ["Hf", 0.6554, 0.9443, 0.1622], ["Hf", 0.33, 0.6585, 0.1095], ["O", 0.6957, 0.8428, 0.0177], ["Hf", 0.0057, 0.1349, 0.7342], ["N", 0.303, 0.1017, 0.1073], ["O", 0.4827, 0.2245, 0.3845], ["Hf", 0.1385, 0.1497, 0.0264], ["Hf", 0.4879, 0.981, 0.6276], ["B", 0.2373, 0.2471, 0.8192], ["O", 0.2271, 0.5275, 0.1572], ["Hf", 0.274, 0.9443, 0.1905], ["O", 0.6388, 0.8884, 0.5936], ["N", 0.6154, 0.3527, 0.6775], ["O", 0.0104, 0.4985, 0.2831], ["O", 0.056, 0.6243, 0.6359], ["O", 0.3552, 0.1009, 0.5133], ["O", 0.0032, 0.9707, 0.3714], ["O", 0.774, 0.0605, 0.2568], ["O", 0.895, 0.2771, 0.674], ["N", 0.1084, 0.394, 0.4819], ["O", 0.0567, 0.7605, 0.4055], ["O", 0.4828, 0.9819, 0.114], ["O", 0.5644, 0.1333, 0.5498], ["O", 0.2371, 0.9315, 0.3607], ["O", 0.0422, 0.1462, 0.5558], ["Hf", 0.238, 0.791, 0.4928], ["O", 0.0221, 0.2392, 0.8832], ["O", 0.6245, 0.6071, 0.7122], ["Hf", 0.7128, 0.1953, 0.6783], ["Hf", 0.8852, 0.3124, 0.9667], ["O", 0.9197, 0.2661, 0.318], ["O", 0.1757, 0.9406, 0.5773], ["O", 0.7309, 0.6429, 0.9327], ["O", 0.3176, 0.389, 0.3432], ["O", 0.2005, 0.1798, 0.7306], ["O", 0.9173, 0.8152, 0.249], ["O", 0.8243, 0.6279, 0.1916], ["O", 0.9751, 0.4604, 0.0278], ["O", 0.0743, 0.5329, 0.8525], ["O", 0.8332, 0.4556, 0.8444], ["O", 0.2386, 0.813, 0.0663], ["B", 0.6977, 0.7604, 0.9247], ["Hf", 0.2087, 0.6195, 0.7747], ["O", 0.7692, 0.3435, 0.1063], ["N", 0.0895, 0.9927, 0.1349], ["O", 0.4744, 0.1576, 0.9915], ["N", 0.2547, 0.3048, 0.9198], ["Hf", 0.9608, 0.0994, 0.2379], ["O", 0.6732, 0.3089, 0.3162], ["Hf", 0.8263, 0.4229, 0.2654], ["B", 0.9106, 0.7203, 0.165], ["Hf", 0.6581, 0.1401, 0.3829], ["B", 0.4191, 0.0843, 0.0664], ["N", 0.9697, 0.7186, 0.0601], ["O", 0.14, 0.7829, 0.8527], ["O", 0.4194, 0.2979, 0.5759], ["O", 0.2838, 0.5894, 0.9437], ["B", 0.5148, 0.4752, 0.0584], ["O", 0.2932, 0.4928, 0.6879], ["O", 0.1352, 0.0201, 0.8918], ["Hf", 0.6581, 0.472, 0.8134], ["Hf", 0.5201, 0.7955, 0.3684], ["O", 0.7817, 0.172, 0.5082]]}, "run_times": ["r²SCAN and HSE06 on the channel's crystal in our DFT code (8 atoms): 8 s on 16 vCPUs (Intel Xeon).", "melt, quench and vibrations of the glass with PET-MAD, 6 runs (110 atoms): 1,158 to 2,225 s each on 4 vCPUs (AMD EPYC, Intel Xeon).", "r²SCAN relaxation of the glass in our DFT code, 6 runs (110 atoms): 190 to 702 s each on 16 vCPUs (AMD EPYC, Intel Xeon).", "levels of the glass in our DFT code, once with HSE06 and twice with dielectric-dependent PBE0, 6 runs (110 atoms): 440 to 835 s each on 16 vCPUs (AMD EPYC, Intel Xeon).", "melt and quench of the insulator on the channel with PET-MAD, 10 runs (282 atoms): 1,174 to 3,328 s each on 16 vCPUs (AMD EPYC).", "r²SCAN relaxation of the stack in our DFT code, 10 runs (378 atoms): 289 to 834 s each on 16 vCPUs (AMD EPYC, Intel Xeon)."]}